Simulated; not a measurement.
{"formula": "Au6Zn8In", "space_group": "R-3", "property": "plasma frequency and Fermi velocity", "method": {"name": "r²SCAN", "program": "The DFT code and BoltzTraP2 26.3.1", "known_error": "In our tests on 28 metals, its plasma frequencies missed the measured ones by 13% in the median and were mostly too high, most of all in the magnets Fe and FeSn, at 1.7 and 2.6 times the measured."}, "notes": ["BoltzTraP2 interpolated the bands from 2892 irreducible k-points. The sums over the Fermi surface are at 300 K, without spin–orbit coupling. The plasma frequency is Drude's, unscreened. All electrons are taken to have one mean free path λ, which isn't calculated. Correlations that make electrons heavier are left out."], "values": {"plasma_frequency_eV": 6.25, "rms_fermi_velocity_1e5_m_per_s": 9.71, "resistivity_times_mean_free_path_1e-16_ohm_m2": 13.2, "lowest_plasma_frequency_eV": 6.07, "highest_plasma_frequency_eV": 6.33, "resistivity_times_mean_free_path_along_best_axis_1e-16_ohm_m2": 12.7, "resistivity_times_mean_free_path_along_worst_axis_1e-16_ohm_m2": 13.5}, "structure": {"cell": {"a": 7.584, "c": 16.07}, "sites": [["Au", "18f", 0.0004, 0.3461, 0.9428], ["Zn", "6c", 0, 0, 0.3338], ["Zn", "18f", 0.0009, 0.6705, 0.8819], ["In", "3a", 0, 0, 0]], "relaxed_in": "r²SCAN", "starting_structure": "a calculated one from the Alexandria database"}, "ground_state": {"method": "r²SCAN", "program": "dft", "energy_above_hull_meV_per_atom": 22, "magnetic_order": "none"}, "notes_on_the_results": {"notes": ["The plasma frequency is 6.33 eV in the ab plane and 6.07 along c, with a root mean square of 6.25. On their own k-mesh, these sums have 0.28 states per eV and atom at the Fermi level.", "The resistivity times λ is 13.5 × 10⁻¹⁶ Ω m² in the ab plane and 12.7 along c, with a harmonic mean of 13.2."]}, "run_times": {"this_property": ["r²SCAN single point with band energies, 11 runs (15 atoms, 162 k-points): from 13 s (bands at 56 k-points) to 2.0 min (bands at 964 k-points) on 16 vCPUs (AMD EPYC), summing to 9.6 min.", "BoltzTraP2, band interpolation and Boltzmann transport, 5 runs (15 atoms, 5 bands): from 9 s (56 irreducible k-points) to 46 s (2,892 irreducible k-points) on 4 vCPUs (Intel Xeon), summing to 95 s.", "Together these used 2.7 vCPU-hours."]}}